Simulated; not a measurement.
{"formula": "HfZrO4", "space_group": "P2_1", "property": "a dopant's or impurity's charge states, levels and formation energy", "of": {"defect": "Cd on Hf's site"}, "series": ["Guests on Hf's site in HfZrO4 (P2_1)", "Cd on Hf's site in different crystals"], "results": {"r²SCAN": {"method": {"name": "r²SCAN supercell at one k-point, searched from several starting structures in PBEsol, corrected for its size, and set against HSE06's band edges, with the energies of the states that are stable or nearly so from a larger supercell of 192 atoms", "program": "VASP 6.6.1 for the supercells and the alignment of the band edges, and our DFT code for the host's permittivities, gap in HSE06 and competing phases, with our own scripts for the search, the relaxations and the size correction", "known_error": "As it's run here, against 16 measured levels of s and p elements on a site (12 in Si or Ge), this method was 0.09 eV off on average, or 7% of the gap (34% at worst), where guessing mid-gap is 31% off. That passed our mark. It gave no value for 2 more. The tests of the method as it's run here weren't blind: the calculation, and our rules for which values count, were refined after results on those cases had been seen, though nothing was fitted to them. Formation energies were checked only for 8 interstitial 3d metals in Si, and were 0.43 eV (16%) from measured ones on average, and mostly too low.", "formation_energies": "They are VASP's, all lowered by 0.27 eV, which is our DFT code's difference from it on single points at a charge of −2, each with its own elements. That is because VASP's PAW files here are lighter."}, "values": {"host_band_gap_in_HSE06_eV": 5.71, "stable_charges": [0, -1, -2], "further_charges_may_be_stable": true, "transition_levels": [{"charges": "0/-1", "above_valence_band_eV": 0.95, "below_conduction_band_eV": 4.76}, {"charges": "-1/-2", "above_valence_band_eV": 1.13, "below_conduction_band_eV": 4.58}], "formation_energy_with_fermi_level_at_valence_band_top_eV": {"0": 3.54, "-1": 4.49, "-2": 5.62}, "formation_energy_with_fermi_level_in_mid_gap_eV": -0.09, "growth_for_these_energies": {"favours_the_defect": "most", "chemical_potentials_from_elements_at_0_K_eV": {"Cd": -1.42, "Hf": -9.21}, "in_equilibrium_with": ["the phases into which the crystal would decompose, in its place", "O₂ gas at 1000 K and 1 bar", "solid CdO from the Materials Project", "solid HfO₂ from the Materials Project"]}, "unpaired_electrons": {"0": 0, "-1": 1, "-2": 0}, "capture_of_a_carrier": {"charge_before": -1, "captures": "electron", "zero_phonon_line_eV": 4.58, "relaxation_energy_eV": 0.52, "mean_phonon_energy_meV": 59, "huang_rhys_factor": 8.9, "classical_barrier_to_nonradiative_capture_eV": 7.85, "emission_peak_if_radiative_eV": 4.05, "emission_width_at_300_K_eV": 0.46}}, "bader_charges": {"method": "Bader's partition of r²SCAN's density in our DFT code, on VASP's structures and spins, in units of e. They are usually much smaller than formal charges.", "by_the_cell's_charge": {"+1": {"guest": 1.4, "atom_that_it_replaces": 2.74, "nearest_neighbours": [{"element": "O", "count": 6, "mean_charge": -1.27, "in_the_perfect_crystal": -1.36}]}, "0": {"guest": 1.35, "atom_that_it_replaces": 2.74, "nearest_neighbours": [{"element": "O", "count": 6, "mean_charge": -1.32, "in_the_perfect_crystal": -1.36}]}, "−1": {"guest": 1.42, "atom_that_it_replaces": 2.74, "nearest_neighbours": [{"element": "O", "count": 7, "mean_charge": -1.28, "in_the_perfect_crystal": -1.36}]}, "−2": {"guest": 1.37, "atom_that_it_replaces": 2.74, "nearest_neighbours": [{"element": "O", "count": 7, "mean_charge": -1.32, "in_the_perfect_crystal": -1.36}]}}}, "second_code": {"method": "Our DFT code repeated the stable states in r²SCAN as single points on VASP's structures and spins, with its own PAW files and its own energies of the elements. It then searched each for a lower electronic state, with the spin free and the atoms held. The structures, the band edges, any change in a larger supercell and any hydrogen-like estimate are taken from the first calculation, so those aren't checked.", "levels_above_valence_band": {"(0/−1)": {"VASP_eV": 0.95, "dft_eV": 0.98, "difference_as_percent_of_the_gap": 0.5}, "(−1/−2)": {"VASP_eV": 1.13, "dft_eV": 1.14, "difference_as_percent_of_the_gap": 0.2}}, "formation_energy_from_the_elements_in_mid_gap": {"VASP_eV": 7.97, "dft_eV": 7.7, "difference_as_percent": -3.4}, "search_by_charge": {"+1": "It found no state more than 0.05 eV lower.", "0": "It found no state more than 0.05 eV lower.", "−1": "It found no state more than 0.05 eV lower.", "−2": "It found no state more than 0.05 eV lower."}}, "g0w0": {"method": "Our DFT code ran G₀W₀ from r²SCAN, without spin–orbit coupling, on the host's own cell, with a k-mesh of 3×3×3, and on the defect's closed shells, with the supercell's 96 sites and one k-point. A closed shell's quasiparticle gives the level with the atoms held, and our own code corrects that for the cell's size, taking its charge as a point. VASP's energy of the relaxation that follows is added where an electron leaves, and subtracted where one arrives. A level that takes several electrons at once is the mean of its steps. These levels weren't converged in the cell's size or checked against measurements, and a d or f level can depend strongly on the functional from which G₀W₀ starts.", "host's_gap_eV": 6.01, "levels": {"(0/−1)": {"r²SCAN's_level_as_percent_of_HSE06's_gap": 17, "G₀W₀'s_level_above_its_valence_band_eV": 1.27, "as_percent_of_its_gap": 21, "steps": [{"from_charge": 0, "to_charge": -1, "G₀W₀'s_level_with_the_atoms_held_eV": 4.98, "r²SCAN's_relaxation_energy_eV": 3.75, "change_in_a_larger_supercell_eV": 0.04}]}, "(−1/−2)": {"r²SCAN's_level_as_percent_of_HSE06's_gap": 20, "G₀W₀'s_level_above_its_valence_band_eV": 0.78, "as_percent_of_its_gap": 13, "steps": [{"from_charge": -2, "to_charge": -1, "G₀W₀'s_level_with_the_atoms_held_eV": 0.38, "r²SCAN's_relaxation_energy_eV": 0.42, "change_in_a_larger_supercell_eV": -0.01}]}}}}, "HSE06": {"method": {"name": "HSE06 supercell at one k-point, with the atoms relaxed from where r²SCAN left them after a search in PBEsol, and corrected for its size, with r²SCAN's changes of energy in a larger supercell of 192 atoms", "program": "Our DFT code, after the semilocal runs in VASP 6.6.1, with our own scripts for the search, the relaxations and the size correction", "known_error": "As it's run here, against 18 measured levels of s and p elements on a site (13 in Si or Ge), this method was 0.08 eV off on average, or 9% of the gap (36% at worst), and mostly too high, where guessing mid-gap is 32% off. That passed our mark. The tests of the method as it's run here weren't blind: the calculation, and our rules for which values count, were refined after results on those cases had been seen, though nothing was fitted to them."}, "values": {"host_band_gap_eV": 5.74, "stable_charges": null, "transition_levels": [{"charges": "+2/0", "above_valence_band_eV": null, "below_conduction_band_eV": null}, {"charges": "0/-2", "above_valence_band_eV": 1.18, "below_conduction_band_eV": 4.55}]}}, "DD-RSH-CAM": {"method": {"name": "DD-RSH-CAM supercell at one k-point, with the atoms relaxed from where r²SCAN left them after a search in PBEsol, and corrected for its size, with r²SCAN's changes of energy in a larger supercell of 192 atoms", "program": "Our DFT code, after the semilocal runs in VASP 6.6.1, with our own scripts for the search, the relaxations and the size correction", "known_error": "As it's run here, against 16 measured levels of s and p elements on a site (13 in Si or Ge), this method was 0.10 eV off on average, or 10% of the gap (42% at worst), and mostly too high, where guessing mid-gap is 31% off. That passed our mark. It gave no value for 2 more. The tests of the method as it's run here weren't blind: the calculation, and our rules for which values count, were refined after results on those cases had been seen, though nothing was fitted to them."}, "values": {"host_band_gap_eV": 6.72, "stable_charges": null, "transition_levels": [{"charges": "+2/0", "above_valence_band_eV": null, "below_conduction_band_eV": null}, {"charges": "0/-2", "above_valence_band_eV": 1.88, "below_conduction_band_eV": 4.84}]}}}, "agreement": "This defect has no settled list of stable charges in HSE06 or DD-RSH-CAM, so the functionals aren't compared on those, or on whether it has donor or acceptor levels. The one level that can be compared is (0/−2): HSE06 and DD-RSH-CAM put it 21% and 28% of the way up their gaps, and differ by 7% of the gap. Levels that aren't settled in HSE06 and DD-RSH-CAM are left out of this comparison, and may differ more. These results aren't independent: the hybrids start from r²SCAN's structures and spins, or from each other's, and try no other charge, and r²SCAN takes HSE06's band edges.", "formation_energy_from_the_elements_in_mid_gap": {"about": "The guest comes from its element at 0 K, and any atom that it replaces returns to its own, so no compound limits their chemical potentials. The Fermi level is in the middle of HSE06's gap, and each method has its own lowest charge there. The elements have r²SCAN's structures and magnetic orders in each method, but for weak moments and moves worth under 0.05 eV, and any change that r²SCAN found in a larger supercell is added in each. Unless it's noted otherwise, the r²SCAN and rev-vdW-DF2 values are VASP's, shifted by our DFT code's difference from it on single points in r²SCAN. The HSE06 value comes from the same code and supercells as its levels, with no dispersion forces. The rev-vdW-DF2 value comes from single points in VASP on r²SCAN's structures and spins, at each charge within 0.5 eV of the lowest in r²SCAN. HSE06's and rev-vdW-DF2's formation energies haven't been checked against measurements. HSE06's value rests on elemental Hf, and a hybrid is poorly suited to a metal with partly filled d bands. The shift of VASP's values is 0.27 eV downwards.", "r²SCAN": {"program": "VASP, shifted towards our DFT code", "charge": -2, "energy_eV": 7.7}, "HSE06": {"program": "our DFT code", "charge": -2, "energy_eV": 7.85, "by_charge_with_fermi_level_at_valence_band_top_eV": {"0": 11.21, "−2": 13.58}}, "rev-vdW-DF2": {"program": "VASP, shifted towards our DFT code", "charge": -2, "energy_eV": 7.42}, "agreement": {"on_the_sign": "they agree", "spread_eV": 0.43, "spread_as_percent_of_the_mean_size": 6}}, "explaining_quantities": {"about": "These are for the first supercell, and the charges that came out stable, except those whose energy is only an estimate. Each functional relaxes from the last one's structure, and stops once it's predicted to gain under 8 meV more (16 in r²SCAN, after its first step), so distances may be a few hundredths of an Å off its own minimum, or still the last one's. One k-point can split bonds that should be equal, by as much as 6% for a soft centre in a narrow gap, and so a splitting of that size doesn't show a real distortion. A guest's move off its site may be false too. Orbitals are Kohn–Sham ones at the supercell's one k-point, which misses the band edges, and count from that functional's own valence-band top with no correction for the cell's charge, so they aren't transition levels. The nearest atoms needn't all be bonded.", "host_band_edges_on_r²SCAN's_structure_with_the_mean_potentials_aligned": {"r²SCAN": {"valence_band_top_eV": 0.0, "conduction_band_bottom_eV": 4.57}, "HSE06": {"valence_band_top_eV": -0.73, "conduction_band_bottom_eV": 4.98}}, "host_static_permittivity_in_r²SCAN_principal_values": [20.5, 24.6, 25.8], "r²SCAN": {"moments_and_shares": "within VASP's atomic spheres", "nearest_atoms_of_the_replaced_atom_Å": {"O": [2.03, 2.11, 2.13, 2.13, 2.14, 2.23, 2.25]}, "by_charge": {"+1": {"is_settled": false, "nearest_atoms_Å": {"O": [2.11, 2.21, 2.24, 2.27, 2.3, 2.4, 3.03]}, "guest_off_its_site_Å": 0.07, "largest_move_of_a_host_atom_Å": 0.91, "the_cell's_moment_μB": 1, "moment_on_the_guest_μB": 0.06, "highest_filled_orbital": {"eV": -0.04, "percent_on_the_guest": 3}, "lowest_empty_orbital": {"eV": 0.23, "percent_on_the_guest": 10}}, "0": {"no_atom_moved_in_this_functional": true, "nearest_atoms_Å": {"O": [2.12, 2.2, 2.29, 2.29, 2.36, 2.42, 3.04]}, "guest_off_its_site_Å": 0.08, "largest_move_of_a_host_atom_Å": 0.91, "the_cell's_moment_μB": 0, "highest_filled_orbital": {"eV": 0.12, "percent_on_the_guest": 9}, "lowest_empty_orbital": {"eV": 3.2, "percent_on_the_guest": 2}}, "-1": {"no_atom_moved_in_this_functional": true, "nearest_atoms_Å": {"O": [2.13, 2.2, 2.23, 2.31, 2.33, 2.41, 2.49]}, "guest_off_its_site_Å": 0.1, "largest_move_of_a_host_atom_Å": 0.3, "the_cell's_moment_μB": 1, "moment_on_the_guest_μB": 0.07, "highest_filled_orbital": {"eV": 0.01, "percent_on_the_guest": 5}, "lowest_empty_orbital": {"eV": 0.29, "percent_on_the_guest": 12}}, "-2": {"no_atom_moved_in_this_functional": true, "nearest_atoms_Å": {"O": [2.14, 2.22, 2.28, 2.35, 2.39, 2.39, 2.47]}, "guest_off_its_site_Å": 0.08, "largest_move_of_a_host_atom_Å": 0.29, "the_cell's_moment_μB": 0, "highest_filled_orbital": {"eV": 0.17, "percent_on_the_guest": 11}, "lowest_empty_orbital": {"eV": 4.64, "percent_on_the_guest": 0}}}}, "HSE06": {"moments_and_shares": "Hirshfeld's and Voronoi's, in our DFT code", "nearest_atoms_of_the_replaced_atom_Å": {"O": [2.04, 2.12, 2.14, 2.14, 2.14, 2.23, 2.26]}, "by_charge": {"+2": {"is_settled": false, "nearest_atoms_Å": {"O": [2.15, 2.17, 2.22, 2.27, 2.33, 2.34, 3.09]}, "guest_off_its_site_Å": 0.1, "largest_move_of_a_host_atom_Å": 0.94, "the_cell's_moment_μB": 2, "moment_on_the_guest_μB": 0.04, "highest_filled_orbital": {"eV": -0.04, "percent_on_the_guest": 3}, "lowest_empty_orbital": {"eV": 1.75, "percent_on_the_guest": 2}}, "0": {"is_settled": false, "nearest_atoms_Å": {"O": [2.12, 2.19, 2.27, 2.28, 2.36, 2.4, 3.08]}, "guest_off_its_site_Å": 0.1, "largest_move_of_a_host_atom_Å": 0.91, "the_cell's_moment_μB": 0, "highest_filled_orbital": {"eV": 0.12, "percent_on_the_guest": 7}, "lowest_empty_orbital": {"eV": 5.1, "percent_on_the_guest": 4}}, "-2": {"is_settled": false, "nearest_atoms_Å": {"O": [2.14, 2.22, 2.28, 2.33, 2.38, 2.38, 2.47]}, "guest_off_its_site_Å": 0.08, "largest_move_of_a_host_atom_Å": 0.27, "the_cell's_moment_μB": 0, "highest_filled_orbital": {"eV": 0.1, "percent_on_the_guest": 7}, "lowest_empty_orbital": {"eV": 5.81, "percent_on_the_guest": 0}}}}, "DD-RSH-CAM": {"moments_and_shares": "Hirshfeld's and Voronoi's, in our DFT code", "nearest_atoms_of_the_replaced_atom_Å": {"O": [2.04, 2.11, 2.12, 2.12, 2.15, 2.24, 2.3]}, "by_charge": {"+2": {"is_settled": false, "nearest_atoms_Å": {"O": [2.16, 2.16, 2.2, 2.27, 2.33, 2.34, 3.14]}, "guest_off_its_site_Å": 0.14, "largest_move_of_a_host_atom_Å": 0.97, "the_cell's_moment_μB": 2, "moment_on_the_guest_μB": 0.02, "highest_filled_orbital": {"eV": -0.05, "percent_on_the_guest": 2}, "lowest_empty_orbital": {"eV": 3.37, "percent_on_the_guest": 2}}, "0": {"is_settled": false, "nearest_atoms_Å": {"O": [2.13, 2.19, 2.27, 2.28, 2.37, 2.42, 3.11]}, "guest_off_its_site_Å": 0.1, "largest_move_of_a_host_atom_Å": 0.96, "the_cell's_moment_μB": 0, "highest_filled_orbital": {"eV": 0.09, "percent_on_the_guest": 5}, "lowest_empty_orbital": {"eV": 6.32, "percent_on_the_guest": 5}}, "-2": {"is_settled": false, "nearest_atoms_Å": {"O": [2.15, 2.22, 2.3, 2.31, 2.36, 2.39, 2.5]}, "guest_off_its_site_Å": 0.08, "largest_move_of_a_host_atom_Å": 0.26, "the_cell's_moment_μB": 0, "highest_filled_orbital": {"eV": 0.09, "percent_on_the_guest": 5}, "lowest_empty_orbital": {"eV": 6.82, "percent_on_the_guest": 0}}}}}, "structure": {"host": {"relaxed_in": "r²SCAN", "relaxed_by": "our DFT code", "cell": {"a": 5.051, "b": 5.078, "c": 5.266, "beta": 90.03}, "sites": [["Hf", "2a", 0.2324, 0, 0.032], ["Zr", "2a", 0.234, 0.501, 0.4687], ["O", "2a", 0.0368, 0.2497, 0.7328], ["O", "2a", 0.0386, 0.7501, 0.7708], ["O", "2a", 0.428, 0.1385, 0.3663], ["O", "2a", 0.4337, 0.6431, 0.1328]], "starting_structure": "an ordered model of a disordered alloy, made by putting other elements into a structure from the Materials Project or the Crystallography Open Database and relaxing it with the learned potential PET-OMat"}, "defect_in_r²SCAN": {"supercell_vectors_Å": [[-0.005, 0.0, 10.532], [10.099, 0.0, 5.265], [-0.002, 10.155, 5.266]], "the_16_nearest_atoms_from_the_guest_by_charge_Å": {"+1, not settled": [["O", 1.75, 0.83, -0.85], ["O", -1.08, -1.27, -1.44], ["O", 1.1, -1.82, 0.7], ["O", -1.33, 1.38, 1.21], ["O", -1.43, -1.26, 1.29], ["O", -1.1, 1.38, -1.62], ["O", 1.09, 0.86, 2.7], ["O", 1.68, -1.77, -2.03], ["Zr", 0.0, -2.49, 2.36], ["Hf", -2.36, -2.49, -0.31], ["Hf", -2.34, 2.56, -0.29], ["O", 0.99, 3.28, 0.64], ["Zr", -2.41, 0.06, -2.58], ["O", -3.39, 0.78, -0.8], ["Zr", -2.37, 0.09, 2.67], ["Zr", -0.09, 2.72, 2.44]], "0": [["O", 1.73, 0.85, -0.87], ["O", -1.08, -1.28, -1.43], ["O", -1.35, 1.38, 1.23], ["O", 1.1, -1.88, 0.7], ["O", -1.46, -1.3, 1.33], ["O", -1.14, 1.38, -1.63], ["O", 1.09, 0.85, 2.71], ["O", 1.68, -1.79, -2.03], ["Zr", -0.01, -2.49, 2.35], ["Hf", -2.35, -2.49, -0.26], ["Hf", -2.34, 2.54, -0.27], ["O", 0.99, 3.28, 0.65], ["Zr", -2.42, 0.04, -2.56], ["Zr", -2.36, 0.05, 2.67], ["O", -3.41, 0.76, -0.78], ["Zr", -0.11, 2.71, 2.43]], "-1": [["O", 1.75, 0.82, -0.89], ["O", -1.1, -1.22, -1.46], ["O", 0.95, 0.84, 1.84], ["O", -1.5, -1.26, 1.24], ["O", 0.98, -2.04, 0.57], ["O", -1.58, 1.42, 1.15], ["O", -1.17, 1.42, -1.68], ["O", 1.65, -1.78, -2.1], ["Zr", -0.06, -2.49, 2.29], ["Hf", -2.41, -2.46, -0.35], ["Zr", -0.1, 2.62, 2.28], ["Hf", -2.4, 2.59, -0.34], ["O", 0.96, 3.37, 0.52], ["Zr", -2.42, 0.1, 2.61], ["Zr", -2.43, 0.08, -2.66], ["Hf", 2.65, -2.51, -0.37]], "-2": [["O", 1.75, 0.84, -0.91], ["O", -1.11, -1.28, -1.44], ["O", 0.99, 0.85, 1.87], ["O", 0.98, -2.05, 0.6], ["O", -1.51, -1.32, 1.3], ["O", -1.56, 1.39, 1.17], ["O", -1.18, 1.4, -1.66], ["O", 1.66, -1.8, -2.06], ["Zr", -0.07, -2.51, 2.31], ["Zr", -0.06, 2.58, 2.3], ["Hf", -2.39, -2.49, -0.31], ["Hf", -2.38, 2.56, -0.31], ["O", 0.98, 3.36, 0.56], ["Zr", -2.39, 0.06, 2.63], ["Zr", -2.42, 0.04, -2.62], ["O", -3.46, 0.77, -0.84]]}}}, "notes": {"on all the methods": ["Charges from +2 to −4 were calculated, in a supercell of 96 atoms whose images lie 10.5 Å apart. There, at one mean-value k-point, away from Γ, VASP relaxed 107 defect structures with PBEsol, and then, with r²SCAN, the best at each charge that the defect held. A relaxation stops, often at its first step in the second functional, once it is predicted to gain under 4 meV more in the first or 8 meV in the second (16 after its first step), and that gain is counted. One that runs out of steps may have up to 50 meV left. The size correction (after Kumagai and Oba) uses a static permittivity of 20 to 26 by axis. Of the structures in PBEsol, 32 began from random distortions, at charges of +1, 0, −1 and −2, and nine of these came to no usable end. Where PBEsol left other forms near the best there, the lowest few were relaxed in r²SCAN too. Last, four in PBEsol began from the best structure of a nearby charge. That stage, with its finds carried to nearby charges, lowered the first supercell's own state by 0.24 eV at +2, 0.25 eV at +1 and 0.18 eV at 0. Afterwards the best structure was relaxed again in r²SCAN with another net moment: 2 μB at +2. Such starting structures were picked by the spins that a hybrid or a second code had found in a first pass, by close d orbitals, or by the next charge's new spin. That gave a lower state, in the first supercell by 0.82 eV at +2 (from 0 to 2 μB).", "This Cd has no valence electron left to give once the defect's charge is −2, so at 0 the further holes are on the host's atoms.", "Only the nearest neighbours are listed, so longer bonds may be left out.", "Every value leaves out spin–orbit coupling, which in r²SCAN narrows the host's gap by 0.03 eV (1%).", "The host was relaxed with its symmetry kept. On a coarser k-mesh that both codes took, VASP's gap with the supercell's PAW files differs from our DFT code's in HSE06 by −0.027 eV (−0.5%), and in DD-RSH-CAM by −0.045 eV (−0.7%). The conduction-band bottom is set by our DFT code's gap, so depths below it from VASP's cells would change by as much against VASP's own.", "DD-RSH-CAM's share of exact exchange comes from the electronic permittivity in r²SCAN, and wasn't made self-consistent. Fitted to the screening in the random-phase approximation on r²SCAN's bands, its inverse range is 1.51 Å⁻¹.", "The search can still miss a lower structure. In 91 settled defects of a random sample, twelve further random starting structures at each charge that they held lowered the least energy at some Fermi level by over 0.1 eV in 11, in r²SCAN's first supercell. The median of those falls was 0.4 eV (17% of the gap), and the largest 1.9 eV. Counting unstable charges too, 27 of 424 states fell by over 0.1 eV. This record's values include no such further random structures.", "At a charge of +2, +1 and 0, the stage with random starts replaced the search's earlier state, for a gain of under 0.5 eV. That earlier state didn't go on to any larger supercell or hybrid, where it could be the lower. ", "To scale any error here, 0.1 eV is 1.8% of this crystal's gap in HSE06. The tests and other runs of ours that the methods' notes cite mostly used earlier builds of the programs."], "on r²SCAN": ["Aligned by the mean electrostatic potential, HSE06's valence-band top lies 0.73 eV below r²SCAN's, and its conduction-band bottom 0.41 eV above r²SCAN's, whose gap is 4.57 eV with the supercell's settings. Unless it is said below, a deep level stays put while those edges move, so its depth changes by that edge's shift.", "With r²SCAN, VASP also relaxed the states that are stable or nearly so in a larger supercell, of 192 atoms whose images lie 14.3 Å apart, and corrected them likewise. That changed their energies by −0.06 eV at +2, −0.03 eV at +1, −0.05 eV at 0, −0.01 eV at −1, −0.01 eV at −1 with the hole trapped, +0.02 eV at −1 with the hole trapped in another way and −0.02 eV at −2. The results include those changes, while the structures and the relaxation that follows a capture are the first cell's. Any other charge takes the change of the nearest one that was repeated without a trapped carrier. Counting from the valence-band top, the first cell alone gave (+1/0) at 0.83 eV; (0/−1) at 0.91 eV; (−1/−2) at 1.15 eV. Not all of that is settled.", "At a charge of −2, it has 7 O at 2.14 to 2.47 Å, where Hf had 7 O at 2.03 to 2.25 Å. At a charge of −1, with one unpaired electron and 57% of the atoms' spin on four O, it has 7 O at 2.13 to 2.49 Å, where Hf had 7 O at 2.03 to 2.25 Å. At a charge of 0, it has 6 O at 2.12 to 2.42 Å, where Hf had 7 O at 2.03 to 2.25 Å (of which 1 O is now 3.04 Å away), and one O atom has moved 0.9 Å away from the defect's site, and two O have formed a bond of 1.52 Å. At a charge of +1, with one unpaired electron and 52% of the atoms' spin on three O, it has 6 O at 2.11 to 2.40 Å, where Hf had 7 O at 2.03 to 2.25 Å (of which 1 O is now 3.03 Å away), and one O atom has moved 0.9 Å away from the defect's site, and two O have formed a bond of 1.51 Å.", "These energies put the crystal 19 meV per atom above its competing phases of other formulas, which is within the functional's error, so it is taken as level with them, which narrows the chemical potentials' range or fixes them.", "At a charge of −1 the defect can capture an electron from the conduction-band bottom, which frees 4.58 eV. The atoms then move, by 1.3 amu^½ Å in mass-weighted distance, and give 0.52 eV to phonons, so the emission peaks at 4.05 eV. Of that relaxation, 0.29 eV is the correction for the cell's size, mostly for the ions' polarisation beyond it. The motion and its forces are only those within the cell. By the forces that set off that motion, the phonons' mean energy is 59 meV, and so the Huang–Rhys factor is 8.9. That makes the band 0.41 eV wide at half its height in the cold, and 0.46 eV at 300 K. The two states' parabolas cross 7.8 eV up, which is the classical barrier to capture without light. Any error in HSE06's gap passes into these energies. Stiff modes rule the phonons' mean energy, so the Huang–Rhys factor is a lower bound. The electron is taken from its band's edge, though by this method it first traps itself in this crystal, by 0.38 eV, which would lower the zero-phonon line by as much. In our tests of an earlier version of this method in GaN, emission peaks were 0.15 to 0.9 eV too low, or 4 to 26% of its gap.", "At a charge of +1, but for the move of the valence-band top to HSE06's, holes are bound hardly more deeply than in the perfect crystal, if at all, and may lie on the host. So that charge isn't counted. Whether a charge more positive than 0 is stable isn't known, since that turns on an energy that this method can't give.", "These numbers aren't settled, and are only for information. With the Fermi level at the valence-band top, the formation energy came out at 2.88 eV at a charge of +2 and 2.72 eV at +1. Counted from the valence-band top, the runs put the level (+1/0) at 0.81 eV.", "O₂ is taken as no richer than at 1000 K and 1 bar, and all else is at 0 K. With the Fermi level less than 2.90 eV below the conduction-band bottom its energy is below zero, so it would form until it had pushed the Fermi level back.", "The charge −1 is stable by only 0.09 eV, which is within this method's error, so it may not be stable at all. HSE06 often makes so wide a gap too narrow, by a few tenths of an eV or, in the widest, by over 2 eV, so levels may lie further from one edge or both than is given, and one just inside the true gap may be missed. The edges' error also passes into the formation energies of charged states, and of those with a shallow or localised carrier.", "The chemical potentials rest on energies at 0 K in r²SCAN, by our DFT code, of the elements, the host and any competing phases, each relaxed within its symmetry and searched for lower magnetic states in small cells. Those phases were picked from lists of known and predicted crystals by earlier calculations and learned potentials' estimates, so one may have been missed. Unmeasured cells that seem to be only the host with a little of the guest weren't counted.", "Between the charges +1 and 0 this Cd's Bader charge changes by only 0.05 e, so the carriers that make that difference probably lie mostly on the host's atoms.", "Between the charges 0 and −1 this Cd's Bader charge changes by only 0.07 e, so the carriers that make that difference probably lie mostly on the host's atoms.", "Between the charges −1 and −2 this Cd's Bader charge changes by only 0.05 e, so the carriers that make that difference probably lie mostly on the host's atoms."], "on HSE06": ["Our DFT code then relaxed the perfect cell and seven of the defect's structures in HSE06, on the same lattice. The perfect cell's atoms moved by up to 0.02 Å, which gained 0.13 eV, and the defect's structures were given the same moves beforehand. The valence-band top and the gap of 5.74 eV are HSE06's by our DFT code for the crystal's own cell, whose atoms were relaxed likewise, but on a k-mesh and with its symmetry kept. That widened the gap by 0.03 eV.", "The study in r²SCAN has these doubts. At a charge of +1, but for the move of the valence-band top to HSE06's, holes are bound hardly more deeply than in the perfect crystal, if at all, and may lie on the host. So that charge isn't counted. Whether a charge more positive than 0 is stable isn't known, since that turns on an energy that this method can't give. The hybrid started only from its structures, so a level beside a charge of +1 isn't settled here either.", "At each structure's end our DFT code searched for a lower electronic state, with the net spin free. The atoms were held in that search, so it can miss a state that is lower only once they have moved. For the states that count it found none more than 0.03 eV lower.", "With r²SCAN, VASP also relaxed the states that are stable or nearly so in a larger supercell, of 192 atoms whose images lie 14.3 Å apart, and corrected them likewise. That changed their energies by −0.06 eV at +2, −0.03 eV at +1, −0.05 eV at 0, −0.01 eV at −1 and −0.02 eV at −2. HSE06 wasn't run in that cell, and its energies at those charges are given the same changes. Any other charge takes the change of the nearest one that was repeated without a trapped carrier. Where its own hole is spread and not trapped, that state takes the change of the one without it.", "As the Fermi level rises through the gap, the defect's charge seems to go from +2 to 0, then −2. (+2/0) isn't settled, and came out 0.61 eV above the valence-band top and 5.13 eV below the conduction-band bottom. It takes more than one electron at once, but there the charge +1 lies 0.10 eV higher, so near that a negative U isn't shown. (0/−2) lies 1.18 eV above the valence-band top and 4.55 eV below the conduction-band bottom. It takes more than one electron at once (negative U), and there the charge −1 lies 0.30 eV higher.", "Counting from the valence-band top, the study from r²SCAN's energies, in HSE06's gap of 5.71 eV on r²SCAN's structure, has (+1/0) at 0.81 eV; (0/−1) at 0.95 eV; (−1/−2) at 1.13 eV. Not all of that study's levels are settled.", "At a charge of −2, it has 7 O at 2.14 to 2.47 Å, where Hf had 7 O at 2.04 to 2.26 Å. At a charge of 0, it has 6 O at 2.12 to 2.40 Å, where Hf had 7 O at 2.04 to 2.26 Å (of which 1 O is now 3.08 Å away), and one O atom has moved 0.9 Å away from the defect's site, and two O have formed a bond of 1.47 Å. At a charge of +2, with two unpaired electrons and 74% of the atoms' spin on two O, it has 6 O at 2.15 to 2.34 Å, where Hf had 7 O at 2.04 to 2.26 Å (of which 1 O is now 3.09 Å away), and one O atom has moved 0.9 Å away from the defect's site, and two O have formed a bond of 1.46 Å.", "The defect's own relaxation in HSE06 gained 0.76 eV at +2, 0.13 eV at +1, 0.04 eV at 0, 0.03 eV at −1 and 0.01 eV at −2.", "The following capture's numbers are only for information, and aren't settled, since one of its two states isn't counted as stable. At a charge of 0 the defect can capture an electron from the conduction-band bottom, which frees 4.25 eV. The atoms then move, by 4.0 amu^½ Å in mass-weighted distance, and give 3.90 eV to phonons, so the emission peaks at 0.35 eV. Of that relaxation, 0.27 eV is the correction for the cell's size, mostly for the ions' polarisation beyond it. The motion and its forces are only those within the cell. By the forces that set off that motion, the phonons' mean energy is 67 meV, and so the Huang–Rhys factor is 58. That makes the band 1.21 eV wide at half its height in the cold, and 1.30 eV at 300 K. The two states' parabolas cross 0.01 eV up, which is the classical barrier to capture without light. Any error in HSE06's gap passes into these energies. This capture is at the level (0/−1), 1.49 eV above the valence-band top and 4.25 eV below the conduction-band bottom. That isn't among the levels above, since the state at a charge of −1 misses being stable by 0.30 eV where it comes nearest. In that state, with one unpaired electron and 86% of the atoms' spin on two O, it has 7 O at 2.12 to 2.46 Å, where Hf had 7 O at 2.04 to 2.26 Å.", "HSE06 often makes so wide a gap too narrow, by a few tenths of an eV or, in the widest, by over 2 eV, so levels may lie further from one edge or both than is given, and one just inside the true gap may be missed.", "The search can miss holes that are trapped on separate anions, and the hybrid was given a further start for them only where its notes say so, on one choice of atoms. So a state with several holes may lie lower than any here, by some tenths of an eV or more, which would move or add levels on the valence band's side."], "on DD-RSH-CAM": ["Our DFT code then relaxed the perfect cell and seven of the defect's structures in DD-RSH-CAM, on the same lattice. The perfect cell's atoms moved by up to 0.06 Å, which gained 0.25 eV, and the defect's structures were given the same moves beforehand. The valence-band top and the gap of 6.72 eV are DD-RSH-CAM's by our DFT code for the crystal's own cell, whose atoms were relaxed likewise, but on a k-mesh and with its symmetry kept. That widened the gap by 0.06 eV. DD-RSH-CAM's share of exact exchange falls from 100% at short range to 20% at long range, which is the inverse of the crystal's electronic permittivity, and is half way between at 0.3 Å. Where a band edge is made of d levels whose shell isn't full, DD-RSH-CAM's gap can be far too wide: by 1 to 3 eV in the monoxides from MnO to NiO (Liu et al., 2020, J. Phys.: Condens. Matter 32, 015502). In our tests it is 0.7 eV too wide in TiO₂, whose shell is empty, and in LiCoO₂, whose cobalt has no moment, it is 6.5 eV where HSE06 gives 4.2.", "The study in r²SCAN has these doubts. At a charge of +1, but for the move of the valence-band top to HSE06's, holes are bound hardly more deeply than in the perfect crystal, if at all, and may lie on the host. So that charge isn't counted. Whether a charge more positive than 0 is stable isn't known, since that turns on an energy that this method can't give. The hybrid started only from its structures, so a level beside a charge of +1 isn't settled here either.", "At each structure's end our DFT code searched for a lower electronic state, with the net spin free. The atoms were held in that search, so it can miss a state that is lower only once they have moved. For the states that count it found none more than 0.03 eV lower.", "With r²SCAN, VASP also relaxed the states that are stable or nearly so in a larger supercell, of 192 atoms whose images lie 14.3 Å apart, and corrected them likewise. That changed their energies by −0.06 eV at +2, −0.03 eV at +1, −0.05 eV at 0, −0.01 eV at −1 and −0.02 eV at −2. DD-RSH-CAM wasn't run in that cell, and its energies at those charges are given the same changes. Any other charge takes the change of the nearest one that was repeated without a trapped carrier. Where its own hole is spread and not trapped, that state takes the change of the one without it.", "As the Fermi level rises through the gap, the defect's charge seems to go from +2 to 0, then −2. (+2/0) isn't settled, and came out 1.43 eV above the valence-band top and 5.29 eV below the conduction-band bottom. It takes more than one electron at once (negative U), and there the charge +1 lies 0.20 eV higher. (0/−2) lies 1.88 eV above the valence-band top and 4.84 eV below the conduction-band bottom. It takes more than one electron at once (negative U), and there the charge −1 lies 0.23 eV higher.", "Counting from the valence-band top, the study from r²SCAN's energies, in HSE06's gap of 5.7 eV, has (+1/0) at 0.81 eV; (0/−1) at 0.95 eV; (−1/−2) at 1.13 eV. That puts (+1/0) 4.89 eV, (0/−1) 4.76 eV and (−1/−2) 4.58 eV below HSE06's conduction-band bottom. Not all of that study's levels are settled.", "At a charge of −2, it has 7 O at 2.15 to 2.50 Å, where Hf had 7 O at 2.04 to 2.30 Å. At a charge of 0, it has 6 O at 2.13 to 2.42 Å, where Hf had 7 O at 2.04 to 2.30 Å (of which 1 O is now 3.14 Å away), and one O atom has moved 1.0 Å away from the defect's site, and two O have formed a bond of 1.45 Å. At a charge of +2, with two unpaired electrons and 82% of the atoms' spin on two O, it has 6 O at 2.16 to 2.34 Å, where Hf had 7 O at 2.04 to 2.30 Å (of which 1 O is now 3.14 Å away), and one O atom has moved 1.0 Å away from the defect's site, and two O have formed a bond of 1.45 Å.", "The defect's own relaxation in DD-RSH-CAM gained 1.23 eV at +2, 0.41 eV at +1, 0.08 eV at 0, 0.54 eV at −1 and 0.02 eV at −2.", "The following capture's numbers are only for information, and aren't settled, since one of its two states isn't counted as stable. At a charge of 0 the defect can capture an electron from the conduction-band bottom, which frees 4.61 eV. Its luminescence isn't settled, since a carrier has a wide orbital, which in so small a cell gains too much by exchange with itself, so these numbers are only for information. The atoms then move, by 5.1 amu^½ Å in mass-weighted distance, and give 4.17 eV to phonons, so the emission peaks at 0.45 eV. Of that relaxation, 0.27 eV is the correction for the cell's size, mostly for the ions' polarisation beyond it. The motion and its forces are only those within the cell. By the forces that set off that motion, the phonons' mean energy is 57 meV, and so the Huang–Rhys factor is 73. That makes the band 1.15 eV wide at half its height in the cold, and 1.28 eV at 300 K. The two states' parabolas cross 0.01 eV up, which is the classical barrier to capture without light. Any error in DD-RSH-CAM's gap passes into these energies. This capture is at the level (0/−1), 2.11 eV above the valence-band top and 4.61 eV below the conduction-band bottom. That isn't among the levels above, since the state at a charge of −1 misses being stable by 0.23 eV where it comes nearest. In that state, with one unpaired electron and 80% of the atoms' spin on one O, it has 7 O at 2.13 to 2.45 Å, where Hf had 7 O at 2.04 to 2.30 Å.", "The search can miss holes that are trapped on separate anions, and the hybrid was given a further start for them only where its notes say so, on one choice of atoms. So a state with several holes may lie lower than any here, by some tenths of an eV or more, which would move or add levels on the valence band's side."]}, "run_times": ["HSE06 single point, with a search for lower states, in our DFT code, 2 runs (96 atoms): 774 to 1,505 s each on 8 vCPUs (AMD EPYC, Intel Xeon).", "HSE06 relaxation, with a search for lower states, in our DFT code, 8 runs (96 atoms): 505 to 13,915 s each on 8 vCPUs (AMD EPYC, Intel Xeon).", "HSE06 band edges of the host in our DFT code (12 atoms): 17 s on 16 vCPUs (AMD EPYC).", "HSE06 relaxation of the host's own cell in our DFT code (12 atoms): 60 s on 8 vCPUs (Intel Xeon).", "HSE06 band edges of the host in our DFT code (12 atoms): 54 s on 8 vCPUs (Intel Xeon).", "DD-RSH-CAM single point, with a search for lower states, in our DFT code, 2 runs (96 atoms): 1,252 to 2,069 s each on 8 vCPUs (AMD EPYC, Intel Xeon).", "DD-RSH-CAM relaxation, with a search for lower states, in our DFT code, 8 runs (96 atoms): 1,147 to 14,333 s each on 8 vCPUs (AMD EPYC, Intel Xeon).", "DD-RSH-CAM band edges of the host in our DFT code (12 atoms): 31 s on 16 vCPUs (AMD EPYC).", "DD-RSH-CAM relaxation of the host's own cell in our DFT code (12 atoms): 119 s on 8 vCPUs (AMD EPYC).", "DD-RSH-CAM band edges of the host in our DFT code (12 atoms): 67 s on 8 vCPUs (AMD EPYC).", "HSE06 single point of a reference in our DFT code, 2 runs (2 atoms): 36 to 61 s each on 8 vCPUs (AMD EPYC).", "r²SCAN single point, with a search for lower states, in our DFT code, 5 runs (96 atoms): 56 to 334 s each on 8 vCPUs (AMD EPYC, Intel Xeon).", "r²SCAN single point of a reference in our DFT code, 2 runs (2 atoms): 3 to 7 s each on 8 vCPUs (AMD EPYC).", "G₀W₀ of the host in our DFT code (12 atoms): 27 s on 16 vCPUs (AMD EPYC).", "G₀W₀ of a doped supercell in our DFT code, 2 runs (96 atoms): 316 to 398 s each on 16 vCPUs (Intel Xeon)."]}